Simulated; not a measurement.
{"formula": "BaZnAlSi2", "space_group": "I-4m2", "property": "plasma frequency and Fermi velocity", "method": {"name": "r²SCAN", "program": "The DFT code and BoltzTraP2 26.3.1", "known_error": "In our tests on 28 metals, its plasma frequencies missed the measured ones by 13% in the median and were mostly too high, most of all in the magnets Fe and FeSn, at 1.7 and 2.6 times the measured."}, "notes": ["BoltzTraP2 interpolated the bands from 180 irreducible k-points. The sums over the Fermi surface are at 300 K, without spin–orbit coupling. The plasma frequency is Drude's, unscreened. All electrons are taken to have one mean free path λ, which isn't calculated. Correlations that make electrons heavier are left out."], "structure": {"cell": {"a": 4.534, "c": 10.179}, "sites": [["Ba", "2a", 0, 0, 0], ["Zn", "2c", 0, 0.5, 0.25], ["Al", "2d", 0, 0.5, 0.75], ["Si", "4e", 0, 0, 0.3762]], "relaxed_in": "r²SCAN", "starting_structure": "a calculated one from the Alexandria database"}, "values": {"plasma_frequency_eV": 4.19, "rms_fermi_velocity_1e5_m_per_s": 5.98, "resistivity_times_mean_free_path_1e-16_ohm_m2": 19.4, "lowest_plasma_frequency_eV": 3.27, "highest_plasma_frequency_eV": 4.59, "resistivity_times_mean_free_path_along_best_axis_1e-16_ohm_m2": 17.5, "resistivity_times_mean_free_path_along_worst_axis_1e-16_ohm_m2": 24.5}, "ground_state": {"method": "r²SCAN", "program": "dft", "energy_above_hull_meV_per_atom": 73, "magnetic_order": "none"}, "notes_on_the_results": {"notes": ["The plasma frequency is 4.59 eV in the ab plane and 3.27 along c, with a root mean square of 4.19. On their own k-mesh, these sums have 0.39 states per eV and atom at the Fermi level.", "The resistivity times λ is 17.5 × 10⁻¹⁶ Ω m² in the ab plane and 24.5 along c, with a harmonic mean of 19.4."]}, "run_times": {"this_property": ["r²SCAN single point with band energies, 3 runs (5 atoms, 432 k-points): from 12 s (bands at 84 k-points) to 23 s (bands at 320 k-points) on 4 vCPUs (AMD EPYC), summing to 51 s.", "BoltzTraP2, band interpolation and Boltzmann transport, 2 runs (5 atoms, 4 bands): 9 s (84 irreducible k-points) and 9 s (180 irreducible k-points) on 4 vCPUs (AMD EPYC).", "Together these used 4.6 vCPU-minutes."]}}